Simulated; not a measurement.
{"material": "amorphous SiO₂/largely crystalline HfO₂ with an oxide layer of Ra, at 3.6×10¹⁴ cations/cm²", "family": "thinner and thicker dipole layers between amorphous silica and largely crystalline hafnia", "design": {"dopant": "Ra", "codopant": null, "share": 50, "cations": 4}, "added_cations_1e14_per_cm2": {"Ra": 3.63}, "method": "Learned potentials made this structure. NEP89 quenched the two films, and PET-MAD relaxed them, and then, with every mass set to 25 u, melted the middle of the stack at 5000 K, held it at 3200 K for 4.5 ps, cooled it to 1400 K in 9 ps and then to 100 K, and relaxed it. r²SCAN at 500 eV (PAW, Γ point, dipole correction) then relaxed it for up to 12 steps, towards 0.12 eV/Å. Atoms tagged 0 stayed where the potentials put them, and those tagged 2 moved as one body. The undoped stacks' and crystalline oxides' values were calculated beforehand in the DFT code, with the same PAW files. A threshold shift is the vacuum step of a blank, which is the same stack with a layer of HfO₂, less this stack's. The blank's layer has as many cations as this one. What HSE06 adds to the blank is taken from a blank with eight. No cell was tested for whether bonds still join the silica to the hafnia.", "check_against_measurements": "At this dose the method failed its check. With La, Al and Y, mean shifts from the blank were 0.165 V off, where predicting no shift gives 0.166, though the three came out in the measured order. From the stack with no layer, which wasn't the check's zero, they were 0.05 V off. The measured values were interpolated or scaled from other doses, and the other elements and quantities are unchecked at this one. No measured shift was compared for Ra.", "limits": "There is no silicon channel, gate metal or fixed charge, and the layer was put at the interface by hand. The potentials have no explicit long-range electrostatics. PET-MAD's energies favour large dipoles more than r²SCAN's do, so it probably exaggerates differences between layers. The slab's free faces can set its gap. The melt's height is fixed by an assumed volume for each oxide, which the added thickness mostly repeats.", "note": "This is one small glass. Its step scatters from glass to glass by 0.6 to 1.2 V, depending on the layer, so only the mean of many is a prediction. A state's shares are as the DFT code divides it among the atoms, and another division would give other shares.", "zero_of_the_shifts": "The blank only adds HfO₂ to HfO₂, which should shift nothing, yet its vacuum step lies 0.21 ± 0.05 V from that of the stack with no layer, for an unknown cause. So the zero of these shifts is unsure by about that much, and those from the blank were mostly more negative than the measured ones.", "threshold_shift_of_all_cells_V": {"mean": -0.875, "standard_error": 0.082, "cells": 128, "mean_from_the_stack_with_no_layer": -0.662}, "r2SCAN": {"vacuum_step_hafnia_less_silica_eV": 0.109, "slab_gap_eV": 3.804, "highest_filled_state_shares": {"O": 0.94, "Si": 0.0, "Hf": 0.06, "Ra": 0.0}, "lowest_empty_state_shares": {"O": 0.61, "Si": 0.09, "Hf": 0.13, "Ra": 0.17}, "threshold_shift_V": -1.38, "largest_force_left_eV_per_angstrom": 0.113, "dopants": {"Ra": {"effective_coordination_number": 5.25, "oxygen_bond_angstrom": 2.715, "share_of_its_oxygens_on_Si": 0.33, "share_of_its_oxygens_on_Hf": 0.86}}, "Si_O_Si_bridges": 44, "oxygens_on_one_Si": 8, "O_O_bonds": 0}, "structure_from_the_learned_potentials": {"cell_angstrom": [10.5, 10.5, 28.0], "elements": "O O Si Si O O O O O Si O O O Si Si Si O O Si O Si O O Si O Si O Si O O O O O O O Si Si O Si O Si Si Si O O O Si Si O Si O O O O Si O O Si O O O O O O Si O O O O O Si O Hf O O O O Hf Hf Hf O O O O O Hf O Hf O Hf O O O O Hf Hf O O Hf O O O Hf Hf Hf O O O O Hf O O Hf O O Hf Hf O O O O O O O O Hf O Hf O O O O Hf O O O Hf Hf O Hf O O Hf O Ra O Ra O O O Ra Ra", "tags": "01011100010100111110101100111011011000000010000101000001101110110101001122121222111121212111222212121112122211222112112212211112111212212221121211111111", "positions_angstrom": [[4.548, 9.423, 6.209], [9.878, 3.544, 9.23], [1.286, 8.733, 8.818], [0.608, 2.583, 9.693], [4.674, 0.955, 12.586], [3.587, 0.459, 10.22], [8.358, 1.677, 8.379], [8.595, 7.397, 7.673], [8.01, 4.345, 7.484], [4.366, 6.291, 10.193], [7.079, 8.586, 5.72], [0.123, 1.699, 10.982], [4.397, 6.359, 8.596], [4.321, 5.8, 7.1], [4.876, 8.135, 12.312], [3.549, 0.116, 11.799], [9.19, 8.898, 10.001], [8.499, 5.622, 12.792], [9.451, 6.165, 11.576], [0.946, 1.65, 8.361], [9.342, 7.485, 9.098], [2.76, 8.645, 8.131], [6.0, 1.225, 9.641], [5.327, 3.924, 11.691], [8.089, 6.135, 5.493], [7.242, 4.876, 6.14], [6.183, 8.856, 12.896], [4.432, 1.719, 9.636], [3.535, 9.101, 12.304], [6.336, 0.711, 5.237], [4.885, 7.718, 10.733], [2.848, 5.893, 10.668], [6.229, 2.314, 7.277], [4.6, 6.821, 13.226], [1.964, 4.749, 12.862], [0.662, 1.818, 6.75], [0.393, 9.435, 6.143], [3.767, 2.085, 8.211], [6.037, 2.273, 5.679], [2.039, 2.406, 6.175], [8.977, 3.139, 7.948], [6.831, 1.205, 8.277], [0.611, 1.049, 12.383], [0.237, 0.528, 5.844], [6.647, 10.227, 7.656], [4.456, 2.57, 5.538], [3.451, 2.866, 6.794], [10.316, 8.987, 11.19], [1.895, 8.942, 5.702], [1.749, 4.844, 11.275], [9.952, 2.892, 6.666], [6.951, 3.549, 5.168], [3.434, 4.455, 7.076], [9.718, 8.455, 5.55], [8.378, 7.651, 6.085], [4.562, 2.949, 10.648], [1.807, 3.505, 10.301], [3.227, 8.516, 6.557], [10.254, 10.127, 12.355], [0.185, 5.241, 11.202], [2.236, 0.886, 12.418], [3.613, 6.975, 6.229], [6.848, 3.602, 12.274], [5.457, 5.269, 10.82], [6.135, 9.835, 6.159], [8.699, 6.412, 10.15], [0.512, 7.299, 8.995], [10.095, 7.618, 12.078], [0.296, 9.447, 7.756], [5.799, 5.492, 6.533], [7.71, 4.324, 13.518], [1.216, 9.3, 10.363], [1.468, 0.244, 21.303], [5.303, 8.998, 20.824], [6.878, 7.612, 19.145], [0.1, 0.248, 22.776], [2.064, 5.779, 17.65], [9.305, 1.994, 22.403], [1.467, 7.244, 21.302], [9.305, 8.992, 22.406], [6.593, 3.607, 19.252], [3.119, 0.677, 15.355], [6.589, 0.345, 19.14], [1.534, 0.331, 19.088], [5.348, 7.247, 22.782], [8.587, 8.719, 18.827], [8.16, 0.244, 22.831], [5.307, 3.71, 16.009], [2.58, 1.994, 21.019], [2.036, 3.921, 17.21], [0.375, 4.172, 16.04], [8.742, 3.241, 14.071], [0.1, 7.247, 22.776], [8.159, 3.745, 22.83], [4.052, 8.993, 22.407], [6.716, 7.244, 21.308], [5.413, 2.235, 14.723], [0.052, 5.5, 20.818], [2.527, 0.121, 17.184], [7.828, 1.994, 21.02], [1.932, 8.79, 16.828], [1.159, 1.72, 16.87], [10.026, 2.451, 15.446], [1.467, 3.744, 21.302], [5.322, 8.993, 18.572], [8.159, 7.243, 22.832], [5.348, 0.246, 22.78], [7.829, 5.495, 21.019], [4.874, 8.531, 16.631], [5.337, 2.115, 18.778], [7.83, 8.994, 21.02], [5.348, 3.746, 22.782], [4.052, 5.494, 22.408], [0.429, 1.77, 13.777], [1.136, 3.489, 18.998], [4.053, 1.993, 22.409], [7.864, 0.822, 17.254], [3.832, 7.761, 18.825], [0.053, 8.998, 20.819], [5.302, 5.499, 20.824], [2.347, 6.832, 15.045], [0.1, 3.746, 22.774], [2.907, 3.745, 22.83], [9.268, 0.145, 18.629], [8.708, 0.757, 15.458], [0.154, 1.679, 18.732], [4.598, 5.712, 15.987], [6.717, 0.243, 21.308], [9.187, 2.448, 17.432], [6.437, 2.258, 17.047], [9.556, 7.388, 17.865], [2.908, 0.244, 22.83], [3.382, 5.481, 14.1], [0.052, 1.999, 20.817], [2.581, 8.994, 21.016], [4.221, 0.306, 18.227], [9.304, 5.494, 22.404], [6.716, 3.745, 21.308], [5.301, 2.0, 20.824], [3.596, 1.992, 14.05], [3.213, 3.663, 15.274], [2.907, 7.244, 22.829], [3.296, 7.22, 16.984], [2.58, 5.494, 21.018], [8.878, 4.954, 18.528], [4.399, 3.944, 12.988], [0.078, 7.524, 15.42], [7.492, 9.303, 17.212], [4.036, 3.24, 17.668], [6.809, 4.782, 14.791], [6.604, 7.53, 15.208], [7.29, 0.77, 13.087]]}, "structure_after_r2SCAN": {"cell_angstrom": [10.5, 10.5, 28.0], "elements": "O O Si Si O O O O O Si O O O Si Si Si O O Si O Si O O Si O Si O Si O O O O O O O Si Si O Si O Si Si Si O O O Si Si O Si O O O O Si O O Si O O O O O O Si O O O O O Si O Hf O O O O Hf Hf Hf O O O O O Hf O Hf O Hf O O O O Hf Hf O O Hf O O O Hf Hf Hf O O O O Hf O O Hf O O Hf Hf O O O O O O O O Hf O Hf O O O O Hf O O O Hf Hf O Hf O O Hf O Ra O Ra O O O Ra Ra", "tags": "01011100010100111110101100111011011000000010000101000001101110110101001122121222111121212111222212121112122211222112112212211112111212212221121211111111", "positions_angstrom": [[4.548, 9.423, 6.209], [9.88, 3.571, 9.205], [1.286, 8.733, 8.818], [0.599, 2.603, 9.678], [4.6, 1.059, 12.511], [3.566, 0.498, 10.181], [8.358, 1.677, 8.379], [8.595, 7.397, 7.673], [8.01, 4.345, 7.484], [4.362, 6.338, 10.192], [7.079, 8.586, 5.72], [0.07, 1.754, 10.958], [4.397, 6.359, 8.596], [4.321, 5.8, 7.1], [4.865, 8.213, 12.241], [3.506, 0.166, 11.765], [9.188, 8.904, 9.966], [8.497, 5.67, 12.77], [9.465, 6.181, 11.561], [0.946, 1.65, 8.361], [9.344, 7.482, 9.099], [2.76, 8.645, 8.131], [5.999, 1.238, 9.634], [5.35, 4.0, 11.642], [8.089, 6.135, 5.493], [7.242, 4.876, 6.14], [6.184, 8.934, 12.766], [4.436, 1.752, 9.643], [3.514, 9.161, 12.277], [6.336, 0.711, 5.237], [4.828, 7.801, 10.657], [2.86, 5.9, 10.686], [6.229, 2.314, 7.277], [4.596, 6.891, 13.13], [1.982, 4.588, 12.822], [0.662, 1.818, 6.75], [0.393, 9.435, 6.143], [3.767, 2.085, 8.211], [6.037, 2.273, 5.679], [2.039, 2.406, 6.175], [8.977, 3.139, 7.948], [6.831, 1.205, 8.277], [0.554, 1.085, 12.356], [0.237, 0.528, 5.844], [6.647, 10.227, 7.656], [4.456, 2.57, 5.538], [3.451, 2.866, 6.794], [10.298, 9.012, 11.17], [1.895, 8.942, 5.702], [1.764, 4.823, 11.259], [9.952, 2.892, 6.666], [6.951, 3.549, 5.168], [3.434, 4.455, 7.076], [9.718, 8.455, 5.55], [8.378, 7.651, 6.085], [4.588, 3.035, 10.579], [1.816, 3.519, 10.236], [3.227, 8.516, 6.557], [10.187, 10.173, 12.303], [0.21, 5.27, 11.192], [2.162, 0.9, 12.33], [3.613, 6.975, 6.229], [6.87, 3.642, 12.182], [5.498, 5.353, 10.787], [6.135, 9.835, 6.159], [8.708, 6.402, 10.133], [0.512, 7.299, 8.995], [10.097, 7.641, 12.049], [0.296, 9.447, 7.756], [5.799, 5.492, 6.533], [7.704, 4.354, 13.445], [1.206, 9.313, 10.351], [1.373, 0.344, 21.181], [5.208, 9.098, 20.702], [6.813, 7.712, 19.037], [0.005, 0.348, 22.654], [2.037, 5.898, 17.472], [9.21, 2.094, 22.281], [1.372, 7.344, 21.18], [9.21, 9.092, 22.284], [6.52, 3.693, 19.122], [3.03, 0.781, 15.244], [6.52, 0.451, 19.024], [1.465, 0.439, 18.973], [5.253, 7.347, 22.66], [8.52, 8.833, 18.744], [8.065, 0.344, 22.709], [5.238, 3.774, 15.91], [2.485, 2.094, 20.897], [1.959, 4.038, 17.107], [0.271, 4.288, 15.968], [8.744, 3.272, 13.951], [0.006, 7.347, 22.654], [8.065, 3.844, 22.708], [3.957, 9.093, 22.285], [6.622, 7.344, 21.186], [5.306, 2.295, 14.639], [-0.042, 5.6, 20.696], [2.462, 0.226, 17.088], [7.733, 2.094, 20.897], [1.888, 8.909, 16.694], [1.082, 1.818, 16.762], [9.982, 2.529, 15.395], [1.372, 3.844, 21.18], [5.277, 9.082, 18.416], [8.064, 7.343, 22.71], [5.253, 0.346, 22.658], [7.734, 5.595, 20.896], [4.853, 8.613, 16.489], [5.263, 2.21, 18.663], [7.736, 9.093, 20.898], [5.254, 3.846, 22.66], [3.957, 5.594, 22.286], [0.422, 1.812, 13.744], [1.055, 3.608, 18.89], [3.958, 2.093, 22.286], [7.806, 0.925, 17.174], [3.772, 7.87, 18.667], [-0.042, 9.098, 20.697], [5.207, 5.599, 20.702], [2.303, 6.95, 14.861], [0.005, 3.845, 22.652], [2.812, 3.845, 22.708], [9.208, 0.256, 18.544], [8.665, 0.868, 15.389], [0.083, 1.788, 18.626], [4.555, 5.797, 15.824], [6.622, 0.343, 21.186], [9.111, 2.558, 17.353], [6.354, 2.325, 16.928], [9.545, 7.525, 17.846], [2.813, 0.344, 22.708], [3.357, 5.578, 14.032], [-0.042, 2.099, 20.695], [2.486, 9.094, 20.894], [4.16, 0.391, 18.1], [9.209, 5.594, 22.282], [6.621, 3.844, 21.186], [5.206, 2.099, 20.702], [3.487, 2.107, 13.956], [3.137, 3.755, 15.191], [2.812, 7.344, 22.707], [3.257, 7.358, 16.819], [2.485, 5.594, 20.895], [8.865, 5.068, 18.442], [4.441, 4.055, 12.938], [0.013, 7.583, 15.422], [7.446, 9.4, 17.11], [3.953, 3.329, 17.569], [6.801, 4.8, 14.714], [6.599, 7.562, 15.059], [7.208, 0.886, 13.06]]}, "run_times": ["melt and quench of 2 cells with the learned potential PET-MAD, 64 runs (152 atoms): 1,861 to 4,522 s each on 4 vCPUs (AMD EPYC, Intel Xeon).", "r²SCAN relaxation, 128 runs (152 atoms): 225 to 1,373 s each on 16 vCPUs (AMD EPYC, Intel Xeon).", "HSE06 single point, 4 runs (152 atoms): 377 to 443 s each on 16 vCPUs (AMD EPYC)."]}